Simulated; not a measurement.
{"formula": "Y2MgCo2", "space_group": "C2/c", "property": "orbital make-up of the electronic states", "method": {"name": "r²SCAN, with Löwdin's projections of the states", "program": "our DFT code", "known_error": "In our tests on 61 crystals, our DFT code and VASP agreed within 0.05 eV on a centre and 1 point on a share nine times in ten, but another choice of orbitals often changes a share by 10 to 60% of itself, and typically moves a centre by 0.1 eV, or by 0.3 for an early metal's d and 0.7 for a metal's p."}, "notes": ["Our DFT code projects the states on free atoms' orbitals, made orthogonal by Löwdin's method, and our own script averages over energy, so counts and shares are approximate.", "A shell's centre is the mean energy of the middle 80% of its filled states, over all its element's atoms, and its marks are the means around their 10% and 90% points. Its count includes its share of the bonds, so a formally empty shell has one too.", "Energies are from the Fermi level, and states are counted down to −12 eV, or −17 for Y 4d. A shell may have gaps between its marks, so its centre is a mean and needn't be a level. Weight in a distant band can pull a mark far out, and the centre too.", "Densities of states are of both spins, and are converged to about 5%, except beside narrow peaks and in dips. Those at the Fermi level are averaged over about 0.1 eV, so beside a steep edge they take in its tail.", "The rest of the states lies in shells that aren't named, such as most elements' outer s, or in no orbital, as between the atoms. Most metals' empty p shells aren't projected on, so their neighbours' counts and shares take in part of that weight.", "The d shell of Y is wide enough to take in part of the neighbours' states, so its weight in the filled states and at the Fermi level can be too high.", "The remaining notes are on the crystal's structure and ground state.", "r²SCAN puts the magnetic metals Cr, Fe and Co too low in energy beside many of their compounds, so one that has been made can seem unstable, most of all where that element is among its competing phases.", "r²SCAN can give a metal moments that are too large, or that the real one lacks, and can choose the wrong order."], "caution": "The crystal's structure or ground state is in some doubt; see the notes after the results.", "values": {"filled_shells": {"Y 4d": {"electrons_per_atom": 2.2, "centre_eV": -1.74, "lower_mark_eV": -3.5, "upper_mark_eV": -0.4}, "Co 3d": {"electrons_per_atom": 7.9, "centre_eV": -1.91, "lower_mark_eV": -3.2, "upper_mark_eV": -0.7}}, "states_at_the_fermi_level_per_eV_per_atom": 0.38, "mean_states_per_eV_per_atom_in_ranges_from_the_fermi_level": {"−1.5 to 0 eV": 1.07, "−0.3 to 0 eV": 0.68, "0 to 0.3 eV": 0.54, "0 to 1.5 eV": 0.91}, "shares_at_the_fermi_level_percent": {"Co 3d": 40, "Y 4d": 35, "the rest": 25}, "states_at_the_fermi_level_per_eV_per_atom_of_its_element": {"Y 4d": 0.33, "Co 3d": 0.38}}, "structure": {"cell": {"a": 10.118, "b": 5.549, "c": 7.579, "beta": 104.2}, "sites": [["Y", "8f", 0.149, 0.1422, 0.1468], ["Mg", "4e", 0, 0.6212, 0.25], ["Co", "8f", 0.1553, 0.3405, 0.5071]], "relaxed_in": "r²SCAN", "starting_structure": "a calculated one from the Alexandria database"}, "ground_state": {"method": "r²SCAN", "program": "our DFT code", "energy_above_hull_meV_per_atom": 82, "magnetic_order": "antiferromagnetic"}, "notes_on_the_results": {"notes": ["Within 1.5 eV of the Fermi level the density of states, per eV and atom and averaged over about 0.1 eV, is highest (1.66) at −1.00 eV. Within 1.5 eV of the Fermi level it is lowest (0.38) at the Fermi level.", "The remaining notes are on the crystal's structure and ground state.", "Another structure of this formula, one built by analogy with a form of Y₂Co₂Cd, in space group Cmmm, lies 78 meV per atom below the crystal."]}, "run_times": {"this_property": ["Our DFT code, r²SCAN single point with density of states (10 atoms, 320 k-points, 1,764-point k-mesh for the density of states, spin-polarised): 3.1 min on 16 vCPUs (AMD EPYC)."]}}